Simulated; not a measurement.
{"step": "Ir(CH2CHCH2)(CO)3* + O* → Ir(CH2CHCH2)(CO)2* + CO2*", "face": "Ir(111)", "about": "Part of a network of reactions for the thermal atomic layer deposition of Ir on itself. The slab was cut from the crystal at rev-vdW-DF2's lattice (a = 3.859 Å), and is 11.1 Å thick, with its lowest 67% of atoms held. In rev-vdW-DF2's tests of this slab with Cl, CO and an adatom, a finer k-mesh than the energies' moved an energy of adsorption by up to 0.02 eV (1.0%), a wider cell (where the site was the same) by 0.05 eV (2.3%), and more held layers by 0.06 eV (2.9%), where the percentages are of those energies' mean size.", "method": "Plane-wave PAW DFT in our DFT code. rev-vdW-DF2 made the structures and vibrations, from starts that learned potentials proposed, and r²SCAN+rVV10, optB88-vdW and RPBE are single points on those structures. optB88-vdW is close kin to rev-vdW-DF2, so their agreement shows little, and RPBE has no dispersion, so it binds large fragments too weakly. A star marks what is adsorbed. Each fragment is alone in its cell on a clean face, where a film that grows is crowded and rough. Energies are electronic, with no zero-point energy unless they say so. The slab is Ir150, with its lowest 100 atoms held, in a cell of 1.61 nm² by 30 Å, with a dipole correction. Its k-mesh is 2×2 shifted for structures and 3×3 shifted for energies, which are extrapolated from a Gaussian smearing of 0.2 eV. Each energy had a search for lower electronic states. rev-vdW-DF2's also tested for a magnet, and the other methods have spin only where it found one. Wavenumbers are with the slab held still, so by the reduced mass the stretch of a bond to one of its atoms is too low, by up to about half where that atom is much the lighter. Reactants and products are each at their lowest found, and apart, from runs that aren't among those timed here. For a metal complex that any cycle doses, a whole silane, H2, O2, O3 and N2O, that is only among the forms in which it lands from the gas. Atoms count as bonded within 1.22 times the sum of their covalent radii plus 0.1 Å, and hollows of different stacking aren't told apart.", "search": "The learned potential PET-MAD began 36 scans and 80 guesses with the bonds half made, and refined the lowest. Another learned potential climbed from 32 copies of the lowest tops. A second search began from a low pose of Ir(CH2CHCH2)(CO)3* that DFT had relaxed. DFT tried 3 of the lowest paths, and a lower one may exist. Moves between sites and conformers are taken to be faster than the step. One calculator jumped between all these structures, which is the likely cause of any warning on its trajectory's energy.", "known_errors": ["Against 15 barriers of small molecules on Ru, Rh, Ir and NiAl, derived from measurements (three are those of functionals that match molecular beams, one of them RPBE), the mean absolute error was 0.41 eV (46% of the mean size) in rev-vdW-DF2, 0.50 (55%) in r²SCAN+rVV10, 0.35 (39%) in optB88-vdW and 0.16 (18%) in RPBE. On average rev-vdW-DF2 put the 7 from the gas 0.56 eV (77%) too low, the 5 splittings on the surface 0.29 eV (31%) too low and the 3 recombinations 0.28 eV (22%) too high. In rev-vdW-DF2, 29 differences between them of over 0.2 eV (0.87 on average) were 58% off, and 86% had the right sign. So rev-vdW-DF2 missed our pass mark (0.2 eV and 25%, with differences under 50% off and 85% right in sign). RPBE met it. Trends between faces are barely tested. No measured case had a halogen, a precursor or a large ligand, or was on Mo or a silicide.", "In all 26 whole reactions that were checked against tabulated enthalpies (of metal halides, carbonyls and RuO₄), all four methods put the way from the gaseous precursor to the film too far uphill, by a mean 1.6 to 1.9 eV a molecule (47% to 57% of the mean size). Their spread doesn't show this error, and how it's shared among the steps is unknown.", "A random 162 steps were searched again on PET-MAD alone, about three times as hard and from another seed. In rev-vdW-DF2 its top was over 0.1 eV lower (about 14% of a typical barrier) in 24, and that much higher in 11. Only 10 of the lower ones were converged saddles that lead to the products, and those were at most 0.5 eV lower.", "As a test of the program alone, VASP made r²SCAN+rVV10 single points on the same structures for 1099 steps of smaller fragments without spin. Its barriers differed from our DFT code's by a mean 0.004 eV (0.6% of their mean size), and by at most 0.03."], "outcome": "On the lowest proposed path DFT couldn't converge this step's saddle, so the barrier is only an estimate, which may be too high or too low. The top is no stationary point: DFT relaxed it with its reacting coordinates held where PET-MAD's path was highest, and with springs on any other bond within the adsorbate that was about to part. ", "reaction_energy_eV": {"rev-vdW-DF2": 0.06, "r²SCAN+rVV10": 0.18, "optB88-vdW": -0.06, "RPBE": -0.71, "range": "0.89 eV, 352% of their mean size (0.24 eV without RPBE)", "signs": "differ"}, "in_rev-vdW-DF2": {"apart": {"Ir(CH2CHCH2)(CO)3*": "Ir to 3 Ir; C to 1 Ir (×2); C to 3 Ir", "O*": "O to 3 Ir", "Ir(CH2CHCH2)(CO)2*": "Ir to 3 Ir; C to 1 Ir (×2)", "CO2*": "no bond to the slab"}, "at_the_top": {"bonds_to_the_slab_Å": {"Ir1–Ir(s)": [2.58, 2.82, 2.9], "C10–Ir(s)": [1.97], "C12–Ir(s)": [2.02], "C14–Ir(s)": [2.04, 2.08, 2.11], "O16–Ir(s)": [2.05, 2.11]}, "own_bonds_Å": {"Ir1–C2": 2.2, "Ir1–C5": 2.12, "C2–C5": 1.42, "Ir1–C7": 2.16, "C5–C7": 1.43, "C10–O11": 1.17, "Ir1–C12": 2.01, "C12–O13": 1.19, "Ir1–O15": 2.23, "C14–O15": 1.26}, "bader_charge_e": -0.9, "bader_charges_e": {"Ir1": 0.51, "C2": -0.08, "C5": -0.07, "C7": -0.07, "C10": 1.09, "C12": 0.82, "O13": -1.09, "C14": 0.5, "O15": -1.05, "O16": -0.72}, "work_function_eV": {"clean": 5.75, "with_it": 5.42}, "d_band_centre_of_the_bonded_atoms_when_clean_eV": -2.13, "largest_move_of_a_slab_atom_Å": 0.2, "wavenumbers_cm-1": "355i 22 46 69 91 106 119 135 161 169 180 266 284 290 330 356 375 396 404 409 421 452 466 483 491 523 578 603 798 828 904 931 965 987 1016 1165 1208 1371 1376 1451 1463 1763 1874 3030 3053 3071 3121 3146", "structure_Å": "Ir1 0.00 0.00 2.29; C2 -0.12 0.38 4.45; H3 0.59 1.13 4.79; H4 -1.17 0.56 4.70; C5 0.34 -0.94 4.17; H6 1.39 -1.23 4.30; C7 -0.57 -1.75 3.42; H8 -0.22 -2.71 3.02; H9 -1.64 -1.70 3.64; C10 -0.13 3.56 1.95; O11 -0.44 3.53 3.08; C12 -1.94 0.54 2.20; O13 -2.78 0.67 3.02; C14 2.24 1.40 1.38; O15 1.89 1.15 2.56; O16 1.44 4.37 1.70; Ir(s) -0.44 -1.65 0.05; Ir(s) -1.86 0.73 0.19; Ir(s) 0.88 0.70 -0.03; Ir(s) -0.52 3.13 0.08; Ir(s) 3.66 0.72 0.08; Ir(s) 2.28 3.15 0.19; Ir(s) 0.93 5.49 0.06"}}, "notes": ["Whatever has over nine atoms other than H is in a wider cell than the rest. Each energy is taken against its own cell's clean slab.", "Past the top further bonds part, to give Ir(CH2CHCH2)(CO)* + CO2* + CO*, so the path doesn't end at the equation's products, and any backward rate follows only from detailed balance."], "doubts": ["Some of these results are doubtful; see the notes after them."], "notes_on_the_results": {"doubts": ["Ir(CH2CHCH2)(CO)3* has a ligand that touches its Ir only by another atom than the usual C, which is 2.81 Å away.", "Ir(CH2CHCH2)(CO)3* is 0.35 eV higher in rev-vdW-DF2 in the lowest pose found with no bond past the usual limit."]}, "run_times": ["a search for a fragment's poses with the learned potential PET-MAD (165 atoms): 4,742 s on 16 vCPUs (AMD EPYC).", "a search for a step's saddles with the learned potential PET-MAD, 2 runs (166 atoms): 7,976 to 11,618 s each on 16 vCPUs (AMD EPYC).", "rev-vdW-DF2 search for a saddle and its ends in our DFT code, with the learned potential PET-MAD choosing the steps, 3 runs (166 atoms): 4,126 to 18,482 s each on 16 vCPUs (AMD EPYC, Intel Xeon).", "rev-vdW-DF2 relaxation of a slab in our DFT code (150 atoms): 177 s on 16 vCPUs (AMD EPYC).", "a run of our DFT code that needed more memory, 2 runs (150 to 166 atoms): 254 to 260 s each on 16 vCPUs (AMD EPYC).", "rev-vdW-DF2 single point on a slab in our DFT code, with a search for lower electronic states, 2 runs (150 to 166 atoms): 962 to 1,954 s each on 32 vCPUs (AMD EPYC, Intel Xeon).", "r²SCAN+rVV10 single point on a slab in our DFT code, with a search for lower electronic states, 2 runs (150 to 166 atoms): 475 to 918 s each on 16 vCPUs (AMD EPYC).", "optB88-vdW single point on a slab in our DFT code, with a search for lower electronic states, 2 runs (150 to 166 atoms): 189 to 413 s each on 16 vCPUs (AMD EPYC).", "RPBE single point on a slab in our DFT code, with a search for lower electronic states, 2 runs (150 to 166 atoms): 123 to 334 s each on 16 vCPUs (AMD EPYC).", "rev-vdW-DF2 single point on a slab in our DFT code, with a search for lower electronic states (150 atoms): 111 s on 16 vCPUs (AMD EPYC).", "searches for saddles and their ends with a learned potential, and not DFT (166 atoms): 35 s on one shared H100.", "rev-vdW-DF2 force constants of an adsorbate by finite differences in our DFT code, 3 runs (166 atoms): 2,122 to 5,172 s each on 16 vCPUs (AMD EPYC, Intel Xeon)."]}